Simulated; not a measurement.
{"formula": "USi3", "space_group": "Pm-3m", "property": "relaxed structure and ground state", "method": {"name": "AM05", "program": "VASP 6.6.1", "in_general": "The crystal is relaxed with density functional theory in VASP, a plane-wave PAW code, using AM05, a GGA functional, with spin. DFT starts from a learned potential's guess (PET-MAD or PET-OMat) where that lies near the starting structure, and from the starting structure too where the guess goes far. A few collinear magnetic orders are tried wherever a moment survives, and the relaxation keeps the starting symmetry unless such an order lowers it. All this is at 0 K, for perfectly ordered crystals, without zero-point energy, spin–orbit coupling, a Hubbard U or long-range dispersion forces. VASP gives the energies, forces and stresses, and our own optimiser moves the atoms and the cell, with the stress corrected for the finite cutoff.", "caveats": ["Spin–orbit coupling, which is left out, splits the 5f bands of uranium, and DFT can miss strong correlation in them, so the real states at the Fermi level may be quite different."]}, "notes": ["Uranium has no stable isotope, so this crystal is radioactive."], "structure": {"cell": {"a": 3.969}, "sites": [["U", "1a", 0, 0, 0], ["Si", "3c", 0, 0.5, 0.5]], "relaxed_in": "AM05", "starting_structure": "a measured one from the Crystallography Open Database", "before_relaxation": {"space_group": "Pm-3m", "cell": {"a": 4.036}, "sites": [["U", "1a", 0, 0, 0], ["Si", "3c", 0, 0.5, 0.5]]}}, "values": {"volume_Å3_per_atom": 15.63, "density_g_per_cm3": 8.56, "formation_energy_eV_per_atom": -0.488, "band_gap_eV": 0.0, "magnetic_order": "none"}, "measured": ["Measured at an unlisted temperature: a = 4.036 Å (Fiz.-Khim. Splavov Tugoplavkikh Soedin. Toriem Uranom, page 123, 1972; COD 1539619). The relaxed volume is 4.9% smaller."], "notes_on_the_results": {"notes": ["Relaxed USi₃: space group Pm-3m, 4 atoms in the primitive cell, 15.63 Å³ per atom, 8.56 g/cm³", "Neighbours: U has 12 Si at 2.81 Å [cuboctahedron]. Si has 4 U at 2.81 Å and 8 Si at 2.81 Å [cuboctahedron]. The shortest U–U distance is 3.97 Å.", "Formation energy: −0.488 eV per atom, from α-U (space group Cmcm) and Si (space group Fd-3m).", "Magnetism: no moments survive from a start with parallel spins.", "Band gap (AM05): none, so it is a metal. The density of states at the Fermi level, averaged over about 0.1 eV, is 0.79 per eV per atom. Spin–orbit coupling, which is left out, splits the 5f bands of uranium, and DFT can miss strong correlation in them, so the real states at the Fermi level may be quite different."]}, "run_times": {"this_calculation": ["VASP, AM05 single point (4 atoms, 5×5×5 k-mesh, spin-polarised, light settings): 11 s on 16 vCPUs (Intel Xeon).", "The learned potential PET-OMat, finite-difference Hessian to precondition DFT's relaxation, 2 runs (4 atoms): 7 s each on 4 vCPUs (Intel Xeon).", "VASP, AM05 relaxation, 2 runs (4 atoms, 3 steps): 26 s (500 k-points) and 39 s (2,048 k-points) on 16 vCPUs.", "VASP, AM05 single point with band energies (4 atoms, 686 k-points, bands at 100 k-points): 16 s on 16 vCPUs (Intel Xeon).", "Together these used 25 vCPU-minutes."]}}